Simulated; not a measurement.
{"formula": "LaYCu2O2Se2", "space_group": "P4mm", "property": "effective masses", "method": {"name": "r²SCAN without spin–orbit coupling or phonons, as the bare bands' conductivity masses, averaged over each edge's carriers at 300 K", "program": "The DFT code and BoltzTraP2 26.3.1", "known_error": "In our tests against HSE06 with spin–orbit coupling, r²SCAN's mean masses were 8% off for the electrons of 12 semiconductors and 13% off for the holes of nine, which were mostly too light."}, "notes": ["A carrier's mass is the harmonic mean over directions.", "The distance to the next band is the least at one k-point, among the states within 0.1 eV of the edge.", "The remaining notes are on the crystal's structure and ground state.", "r²SCAN binds monovalent Cu in oxides too weakly against divalent Cu and the metal, by about 0.1 eV for each Cu atom in our test against measurement. So it makes Cu₂O unstable against CuO and Cu, though the real one is stable.", "r²SCAN puts Cu's and Ag's filled d levels too high, so such a compound's gap is typically 0.6 to 1.1 eV too narrow, and can close."], "values": {"electron_mass_mₑ": 0.34, "electron_masses_by_direction_mₑ": {"in the ab plane": 0.29, "along c": 0.53}, "electron_density_of_states_mass_mₑ": 0.33, "effective_density_of_conduction_states_at_300_K_per_cm3": 4.8e+18, "conduction_bottom_at": "Γ", "distance_to_the_next_conduction_band_eV": 0.18, "hole_mass_mₑ": 0.87, "hole_masses_by_direction_mₑ": {"in the ab plane": 0.64, "along c": 3.0}, "hole_density_of_states_mass_mₑ": 2.1, "effective_density_of_valence_states_at_300_K_per_cm3": 7.9e+19, "valence_top_at": "Γ", "distance_to_the_next_valence_band_eV": 0.0}, "structure": {"cell": {"a": 3.966, "c": 8.777}, "sites": [["La", "1a", 0, 0, 0], ["Y", "1b", 0.5, 0.5, 0.2681], ["Cu", "2c", 0.5, 0, 0.6329], ["O", "2c", 0.5, 0, 0.1476], ["Se", "1a", 0, 0, 0.461], ["Se", "1b", 0.5, 0.5, 0.8084]], "relaxed_in": "r²SCAN", "starting_structure": "a calculated one from the Open Quantum Materials Database"}, "ground_state": {"method": "r²SCAN", "program": "dft", "energy_above_hull_meV_per_atom": 19, "magnetic_order": "none"}, "notes_on_the_results": {"notes": ["Two bands meet at the valence top."]}, "run_times": {"this_property": ["r²SCAN single point with band energies, 4 runs (8 atoms, 64 k-points): from 9 s (bands at 1 k-point) to 29 s (bands at 192 k-points) on 4 vCPUs (AMD EPYC), summing to 73 s.", "r²SCAN single point with band energies, 3 runs (8 atoms, 64 k-points): from 8 s (bands at 228 k-points) to 11 s (bands at 320 k-points) on 16 vCPUs (AMD EPYC), summing to 30 s.", "BoltzTraP2, band interpolation and Boltzmann transport (8 atoms, 4 bands, 578 irreducible k-points): 25 s on 4 vCPUs (AMD EPYC).", "Together these used 15 vCPU-minutes."]}}